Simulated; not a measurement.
{"formula": "HgCdPCl2", "space_group": "C2/m", "property": "band gap", "method": {"name": "HSE06, without phonons or spin–orbit coupling, but for the values that name the coupling", "program": "dft", "known_error": "In our tests on 150 semiconductors to which it gave 1 to 4 eV, HSE06 missed the measured gap by 0.3 eV on average, and was up to about 1 eV too narrow in ionic ones."}, "notes": ["HSE06's band edges were sought on its k-mesh, at points where the ground state's bands lie at or near their edges, and where its own levels pointed to a narrower gap. So a place that symmetry doesn't fix is usually taken from those bands, and is only rough.", "The change that spin–orbit coupling makes to the gap is from HSE06 made self-consistent with it.", "Coordinates of k are in the reciprocal axes of the conventional cell."], "values": {"band_gap_eV": 2.92, "gap_type": "indirect", "valence_top_at": "zone-boundary point k = (0.5, 0.5, −0.5)", "conduction_bottom_at": "near k = (0.35, 0.01, 0)", "least_direct_gap_eV": 3.45, "least_direct_gap_at": "near k = (0.45, 0, 0.02)", "band_gap_with_spin_orbit_eV": 2.95, "least_direct_gap_with_spin_orbit_eV": 3.44}, "structure": {"cell": {"a": 8.51, "b": 7.837, "c": 7.825, "beta": 115.85}, "sites": [["Hg", "4e", 0.25, 0.25, 0], ["Cd", "4i", 0.2014, 0, 0.4384], ["P", "4i", 0.1401, 0, 0.0926], ["Cl", "4h", 0, 0.2279, 0.5], ["Cl", "4i", 0.3974, 0, 0.7777]], "relaxed_in": "r²SCAN+rVV10", "starting_structure": "a calculated one, made by putting other elements into a structure from the Materials Project or the Crystallography Open Database and relaxing it with the learned potential PET-OMat"}, "ground_state": {"method": "r²SCAN+rVV10", "program": "dft", "energy_above_hull_meV_per_atom": 19, "band_gap_eV": 2.38, "band_gap_with_spin_orbit_eV": 2.4, "magnetic_order": "none"}, "run_times": {"this_property": ["HSE06 single point with band energies, 2 runs (10 atoms): 11 s (18 k-points, bands at 3 k-points) and 29 s (45 k-points, bands at 6 k-points) on 16 vCPUs (Intel Xeon).", "HSE06+SOC single point with band energies (10 atoms, 18 k-points, bands at 3 k-points): 2.0 min on 16 vCPUs (Intel Xeon).", "Together these used 42 vCPU-minutes."]}}